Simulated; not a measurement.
{"formula": "K4PbF6", "space_group": "R-3c", "property": "core-level shift in X-ray photoemission", "of": {"line": "K 2p", "reference": "potassium, in space group 229"}, "method": {"name": "r²SCAN without spin–orbit coupling, with a core electron taken out of one atom in a supercell of 44 atoms, and the valence electrons relaxed (ΔSCF). Our own script subtracts the reference crystal's result", "program": "VASP 6.6.1, with our DFT code and pydefect 0.10.1 for a charged supercell's images", "known_error": "Our only tests on halides were five lines of Cl, Br and I, whose shifts lay from 0.3 eV below rough measured ones to 1.7 above them, and in oxides with a gap most shifts were about 1 eV too high."}, "notes": ["The hole leaves the supercell charged. The screening part includes a correction of +1.00 eV for its periodic images, with the electrons' permittivity of 2.2 that our DFT code gives in r²SCAN.", "Counted from the valence band's top, as the known error's measurements of such crystals are too, a shift tells as much of that top as of the atom's charge. Counted from the Fermi level, as most spectra are, the line would lie higher by up to that top's real distance from the conduction band. The top is r²SCAN's, whose error differs between kinds of state, so a small shift between two crystals with unlike tops may be the functional's.", "The sites of K are numbered as the structure lists them, and a value without a site is the mean over its atoms.", "A positive shift is a higher binding energy than the reference's. The initial-state part is from the level's depth in the ground state, and the screening part is positive where the hole is screened less well than in the reference. Satellites, vibrations and surfaces are left out.", "The level's depth is from the crystal's own cell, and the screening part from two runs of the supercell with the same settings, with the hole and without. There the hole's atom is a species of its own, and the others may have softer PAW files.", "The reference was calculated at its measured structure.", "The remaining notes are on the crystal's structure and ground state.", "Without spin–orbit coupling, the gap in r²SCAN of a halide of Tl or Pb is typically about 10% too narrow.", "With spin–orbit coupling a gap in r²SCAN is usually too narrow, so it needn't be nearer the real one than the gap without."], "values": {"binding_energy_from_the_valence_band_top_eV": 292.08, "binding_energy_shift_eV": -2.52, "initial_state_part_eV": -4.53, "screening_part_eV": 2.02, "binding_energy_from_the_valence_band_top_by_site_eV": {"K1": 292.02, "K2": 292.1}, "binding_energy_shift_by_site_eV": {"K1": -2.58, "K2": -2.5}, "initial_state_part_by_site_eV": {"K1": -4.53, "K2": -4.53}, "screening_part_by_site_eV": {"K1": 1.95, "K2": 2.04}, "counted_from": "the valence band's top", "reference_counted_from": "the Fermi level"}, "structure": {"cell": {"a": 10.589, "c": 13.118}, "sites": [["K", "6a", 0, 0, 0.25], ["K", "18e", 0.3578, 0, 0.25], ["Pb", "6b", 0, 0, 0], ["F", "36f", 0.0301, 0.1955, 0.3897]], "relaxed_in": "r²SCAN", "starting_structure": "a calculated one from the Materials Cloud three-dimensional crystals database, as copied in the data set Massive Atomic Diversity"}, "ground_state": {"method": "r²SCAN", "program": "our DFT code", "energy_above_hull_meV_per_atom": 57, "magnetic_order": "none"}, "run_times": {"this_property": ["Our DFT code, r²SCAN DFPT permittivity and Born charges with their ground state (22 atoms, 3×3×3 k-mesh, further k-points of its own for the field's response): 14 s on 16 vCPUs (AMD EPYC).", "pydefect, image-charge correction: 2 s on 4 vCPUs (AMD EPYC).", "Its runs, timed or not, include those on its reference."]}}